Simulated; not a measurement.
{"formula": "LaNiAs2", "space_group": "P4/nmm", "property": "electric field gradients and quadrupole couplings", "method": {"name": "r²SCAN", "program": "our DFT code", "known_error": "In our tests on 74 crystals, 83 quadrupole couplings of various elements lay typically 10% from the measured ones, and within 25% four times in five, though small ones can be far off."}, "notes": ["The gradients are for atoms at rest. Vzz is the tensor's principal value of largest size. A coupling is the size of eQVzz/h, for the isotope's tabulated quadrupole moment Q (Stone, IAEA, INDC(NDS)-0833, 2021). A site's number counts its element's sites in the structure's order.", "The gradient at Ni is less sure than the known error says. In our repeats of gradients over 0.3 × 10²¹ V/m² that passed our other checks, our DFT code's and VASP's sizes differed by over a quarter at 17 of 48 sites of Ni and 12 of 44 of Ir, against 4% of all others."], "caution": "Some of these results are doubtful; see the notes after them.", "values": {"sites": {"La": {"Vzz_1e21_V_per_m2": -4.91, "asymmetry": 0.0, "isotope": "139La", "quadrupole_coupling_size_MHz": 24.4, "highest_NQR_line_MHz": 5.24}, "Ni": {"Vzz_1e21_V_per_m2": 2.01, "asymmetry": 0.0, "isotope": "61Ni", "quadrupole_coupling_size_MHz": 7.88, "highest_NQR_line_MHz": 3.94}, "As1": {"Vzz_1e21_V_per_m2": -30.3, "asymmetry": 0.0, "Vzz_axis": "along c", "isotope": "75As", "quadrupole_coupling_size_MHz": 228, "highest_NQR_line_MHz": 114}, "As2": {"Vzz_1e21_V_per_m2": 0.7, "asymmetry": 0.0, "Vzz_axis": "along c", "isotope": "75As", "quadrupole_coupling_size_MHz": 5.27, "highest_NQR_line_MHz": 2.64}}}, "structure": {"origin_choice": 2, "cell": {"a": 4.015, "c": 10.151}, "sites": [["La", "2c", 0.25, 0.25, 0.2591], ["Ni", "2a", 0.75, 0.25, 0], ["As", "2b", 0.75, 0.25, 0.5], ["As", "2c", 0.25, 0.25, 0.877]], "relaxed_in": "r²SCAN", "starting_structure": "a calculated one from the Alexandria database"}, "ground_state": {"method": "r²SCAN", "program": "our DFT code", "energy_above_hull_meV_per_atom": 71, "magnetic_order": "none"}, "notes_on_the_results": {"notes": ["At As2, a coarser mesh of k-points changes the gradient by 9%.", "By Löwdin's projections, As1's p orbital along the axis of Vzz holds 1.42 electrons, and the two across it 1.01 each on average; As2's p orbital along the axis of Vzz holds 1.30 electrons, and the two across it 1.29 each on average. These counts move charge from anions to cations, so they compare only between sites with like neighbours, and to about 0.03 electron. In our tests such counts followed large changes of a gradient, but not always those of about 10%.", "At La and Ni, a coarser mesh of k-points may change the gradient by up to a quarter, or by 0.04 × 10²¹ V/m² where it is small.", "The remaining notes are on the crystal's structure and ground state.", "Another structure of this formula, one from Alexandria in space group I-4m2, lies 28 meV per atom below the crystal."]}, "run_times": {"this_property": ["Our DFT code, r²SCAN single point with electric field gradients (8 atoms, 2,400 k-points): 16 s on 16 vCPUs (Intel Xeon).", "Our DFT code, r²SCAN single point with electric field gradients (8 atoms, 1,152 k-points): 30 s on 4 vCPUs (Intel Xeon).", "Our DFT code, r²SCAN single point (8 atoms, 576 k-points): 36 s on 4 vCPUs (Intel Xeon).", "Together these used 8.7 vCPU-minutes."]}}